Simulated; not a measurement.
{"step": "cyclo[CH(SiH2)CHCHCHCH]* → (Cp)* + SiH2*", "abbreviations": {"Cp": "cyclopentadienyl, C5H5"}, "face": "δ-Ni₂Si(100)", "about": "Part of a network of reactions for the thermal atomic layer deposition of Ni2Si on itself. The slab was cut from the crystal at rev-vdW-DF2's lattice (a = 5.016, b = 3.715, c = 7.040 Å), and is 6.9 Å thick, with its lowest 44% of atoms held and Ni outermost. In rev-vdW-DF2 it had the lowest surface energy, by only 1 to 3%, of 57 endings of 9 low-index faces that aren't polar, each in its smallest cell, at chemical potentials midway between those of the film's equilibria with its two neighbouring solids. In rev-vdW-DF2's tests of this slab with Cl, CO and an adatom, a finer k-mesh than the energies' moved an energy of adsorption by up to 0.007 eV (0.5%), a wider cell (where the site was the same) by 0.009 eV (0.7%), and more held layers by 0.07 eV (5.0%), where the percentages are of those energies' mean size. The film is taken to be this form of the crystal, though it may grow in another, or be amorphous.", "method": "Plane-wave PAW DFT in our DFT code. rev-vdW-DF2 made the structures and vibrations, from starts that learned potentials proposed, and r²SCAN+rVV10, optB88-vdW and RPBE are single points on those structures. optB88-vdW is close kin to rev-vdW-DF2, so their agreement shows little, and RPBE has no dispersion, so it binds large fragments too weakly. A star marks what is adsorbed. Each fragment is alone in its cell on a clean face, where a film that grows is crowded and rough. Energies are electronic, with no zero-point energy unless they say so. The slab is Ni48Si24, with its lowest 32 atoms held, in a cell of 1.05 nm² by 22.5 Å, with a dipole correction. Its k-mesh is 2×2 shifted for structures and 3×3 for energies, which are extrapolated from a Gaussian smearing of 0.2 eV. Each energy had a search for lower electronic states. rev-vdW-DF2's also tested for a magnet, and the other methods have spin only where it found one. Wavenumbers are with the slab held still, so by the reduced mass the stretch of a bond to one of its atoms is too low, by up to about half where that atom is much the lighter. Reactants and products are each at their lowest found, and apart, from runs that aren't among those timed here. Atoms count as bonded within 1.22 times the sum of their covalent radii plus 0.1 Å, and hollows of different stacking aren't told apart.", "search": "The learned potential PET-MAD began 18 scans and 40 guesses with the bonds half made, and refined the lowest, which it also tried at 24 other places. Another learned potential climbed from 32 copies of the lowest tops. A second search began from a low pose of cyclo[CH(SiH2)CHCHCHCH]* that DFT had relaxed. DFT tried 3 of the lowest paths, and a lower one may exist. Moves between sites and conformers are taken to be faster than the step. One calculator jumped between all these structures, which is the likely cause of any warning on its trajectory's energy.", "known_errors": ["Against 15 barriers of small molecules on Ru, Rh, Ir and NiAl, derived from measurements (three are those of functionals that match molecular beams, one of them RPBE), the mean absolute error was 0.41 eV (46% of the mean size) in rev-vdW-DF2, 0.50 (55%) in r²SCAN+rVV10, 0.35 (39%) in optB88-vdW and 0.16 (18%) in RPBE. On average rev-vdW-DF2 put the 7 from the gas 0.56 eV (77%) too low, the 5 splittings on the surface 0.29 eV (31%) too low and the 3 recombinations 0.28 eV (22%) too high. In rev-vdW-DF2, 29 differences between them of over 0.2 eV (0.87 on average) were 58% off, and 86% had the right sign. So rev-vdW-DF2 missed our pass mark (0.2 eV and 25%, with differences under 50% off and 85% right in sign). RPBE met it. Trends between faces are barely tested. No measured case had a halogen, a precursor or a large ligand, or was on Mo or a silicide.", "A random 162 steps were searched again on PET-MAD alone, about three times as hard and from another seed. In rev-vdW-DF2 its top was over 0.1 eV lower (about 14% of a typical barrier) in 24, and that much higher in 11. Only 10 of the lower ones were converged saddles that lead to the products, and those were at most 0.5 eV lower.", "As a test of the program alone, VASP made r²SCAN+rVV10 single points on the same structures for 1099 steps of smaller fragments without spin. Its barriers differed from our DFT code's by a mean 0.004 eV (0.6% of their mean size), and by at most 0.03."], "outcome": "On the lowest proposed path DFT found no saddle, and its start relaxed straight to the products. The top is no stationary point: DFT relaxed it with its reacting coordinates held where PET-MAD's path was highest, and with springs on any other bond within the adsorbate that was about to part.", "reaction_energy_eV": {"rev-vdW-DF2": 0.26, "r²SCAN+rVV10": 0.27, "optB88-vdW": 0.23, "RPBE": 0.23, "range": "0.04 eV, 16% of their mean size (0.04 eV without RPBE)", "signs": "agree"}, "in_rev-vdW-DF2": {"apart": {"cyclo[CH(SiH2)CHCHCHCH]*": "Si to 3 Ni and 2 Si; H to 1 Ni (×2); C to 1 Ni (×4)", "(Cp)*": "C to 1 Ni (×5)", "SiH2*": "Si to 3 Ni and 2 Si; H to 1 Ni"}, "along_the_path": {"top": {"eV_against_the_top_on_the_structures_mesh": 0.0, "parting_Si1–C4_Å": 2.62, "bonded": "Si to 3 Ni and 2 Si; H to 1 Ni; C to 1 Ni (×2)"}, "after": {"eV_against_the_top_on_the_structures_mesh": -0.29, "parting_Si1–C4_Å": 3.42, "bonded": "Si to 3 Ni and 2 Si; H to 1 Ni; C to 1 Ni (×5)"}}, "at_the_top": {"bonds_to_the_slab_Å": {"Si1–Ni(s)": [2.21, 2.22, 2.36], "Si1–Si(s)": [2.77, 2.91], "H3–Ni(s)": [1.63], "C4–Ni(s)": [2.03], "C12–Ni(s)": [2.13]}, "own_bonds_Å": {"Si1–H2": 1.5, "Si1–H3": 1.68, "C4–C6": 1.45, "C6–C8": 1.41, "C8–C10": 1.43, "C4–C12": 1.48, "C10–C12": 1.42}, "bader_charge_e": 0.09, "bader_charges_e": {"Si1": 1.49, "C4": -0.17, "C6": -0.08, "C8": -0.08, "C10": -0.06, "C12": -0.13}, "work_function_eV": {"clean": 4.95, "with_it": 4.39}, "d_band_centre_of_the_bonded_atoms_when_clean_eV": -1.55, "largest_move_of_a_slab_atom_Å": 0.42, "wavenumbers_cm-1": "29i 60 117 122 151 237 295 311 326 489 562 570 606 674 691 735 770 797 805 847 884 964 973 1035 1038 1059 1095 1216 1265 1321 1370 1393 1506 2112 2974 3071 3079 3121 3126", "structure_Å": "Si1 0.00 0.00 0.98; H2 -0.75 -0.71 2.07; H3 1.57 -0.04 1.58; C4 -0.24 2.38 2.06; H5 0.04 1.60 2.78; C6 -1.55 3.00 2.17; H7 -2.46 2.47 2.44; C8 -1.40 4.40 2.08; H9 -2.20 5.13 2.23; C10 -0.03 4.70 1.87; H11 0.40 5.70 1.84; C12 0.71 3.49 1.81; H13 1.78 3.40 2.05; Ni(s) -0.09 0.02 -1.37; Si(s) 0.44 -2.18 -0.67; Si(s) -2.33 0.39 -0.71; Ni(s) 1.95 -0.49 0.06; Ni(s) -0.77 1.90 0.15; Ni(s) 0.97 3.83 -0.27"}}, "notes": ["Another path has a saddle in rev-vdW-DF2, at +0.41 eV from this top."], "run_times": ["a search for a fragment's poses with the learned potential PET-MAD (85 atoms): 584 s on 16 vCPUs (AMD EPYC).", "a search for a step's saddles with the learned potential PET-MAD, 2 runs (85 atoms): 758 to 1,036 s each on 16 vCPUs (AMD EPYC, Intel Xeon).", "rev-vdW-DF2 search for a saddle and its ends in our DFT code, with the learned potential PET-MAD choosing the steps, 3 runs (85 atoms): 756 to 2,757 s each on 16 vCPUs (AMD EPYC, Intel Xeon).", "rev-vdW-DF2 relaxation of a slab in our DFT code (72 atoms): 23 s on 16 vCPUs (AMD EPYC).", "rev-vdW-DF2 single point on a slab in our DFT code, with a search for lower electronic states, 3 runs (72 to 85 atoms): 21 to 226 s each on 16 vCPUs (AMD EPYC).", "r²SCAN+rVV10 single point on a slab in our DFT code, with a search for lower electronic states, 2 runs (72 to 85 atoms): 89 to 115 s each on 16 vCPUs (AMD EPYC).", "optB88-vdW single point on a slab in our DFT code, with a search for lower electronic states, 2 runs (72 to 85 atoms): 32 to 41 s each on 16 vCPUs (AMD EPYC).", "RPBE single point on a slab in our DFT code, with a search for lower electronic states, 2 runs (72 to 85 atoms): 26 to 31 s each on 16 vCPUs (AMD EPYC).", "searches for saddles and their ends with a learned potential, and not DFT (85 atoms): 25 s on one shared H100.", "rev-vdW-DF2 force constants of an adsorbate by finite differences in our DFT code, 3 runs (85 atoms): 244 to 1,024 s each on 16 vCPUs (AMD EPYC, Intel Xeon)."]}